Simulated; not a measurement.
{"material": "amorphous N₅₅Si₃₀B₁₅ at 2.854 g/cm³", "nominal_atomic_percent": {"B": 15.0, "N": 55.0, "Si": 30.0}, "how_its_cells_were_made": "Learned potentials (NEPs) cooled 6 melts of about 100 atoms (starting temperature 5000 to 6100 K) at 11 to 200 K/ps, at the stated density. Of several coolings of each, the amorphous one of lowest energy was annealed by the learned potential PET-MAD. The amorphous ones were 6 from the NEP fitted to PBEsol. VASP, in r²SCAN+rVV10 without spin, then relaxed each glass's atoms at 0 K. Springs hindered gas molecules from forming while it was hot. The density is an input. So fast a quench leaves far more dangling bonds than a real film has, and the composition may really crystallise or unmix.", "cell": "Number 4 of 6. One cell's values scatter about the glass's.", "atoms_in_the_cell": {"B": 15, "N": 55, "Si": 30}, "structure": {"method": "A learned potential's quench, last relaxed in r²SCAN+rVV10 by our DFT code.", "cubic_cell_side_angstrom": 10.108, "positions_angstrom": {"B": [[5.28, 6.93, 9.93], [6.14, 4.83, 2.17], [9.9, 6.72, 2.67], [0.59, 9.09, 9.66], [1.68, 5.32, 1.89], [1.76, 6.5, 4.16], [2.67, 4.64, 7.29], [7.6, 6.06, 6.19], [5.24, 7.93, 2.23], [9.62, 7.0, 5.21], [0.26, 1.43, 8.7], [8.98, 9.16, 2.09], [6.26, 2.64, 9.07], [3.94, 5.0, 0.94], [3.4, 9.38, 3.27]], "N": [[3.82, 5.54, 7.19], [6.18, 0.13, 5.2], [5.95, 7.42, 1.05], [7.7, 6.66, 7.5], [5.17, 3.12, 8.19], [1.48, 8.41, 0.39], [8.09, 9.37, 0.95], [8.63, 7.6, 2.46], [0.08, 7.21, 6.51], [3.21, 1.87, 9.37], [4.59, 5.13, 4.75], [7.41, 3.49, 8.97], [0.06, 5.43, 8.66], [6.88, 5.38, 3.29], [6.71, 3.73, 1.44], [3.79, 9.48, 4.62], [0.35, 6.89, 3.99], [0.66, 2.8, 8.87], [7.32, 9.34, 7.49], [2.56, 0.18, 2.54], [9.17, 3.56, 6.71], [2.75, 8.96, 7.24], [6.91, 4.79, 6.13], [0.33, 5.84, 1.65], [2.8, 4.09, 8.61], [4.7, 5.61, 9.91], [3.86, 8.35, 2.29], [8.18, 6.81, 5.08], [6.16, 1.44, 9.95], [0.57, 2.03, 4.95], [9.66, 0.97, 7.5], [8.63, 0.85, 4.78], [6.71, 1.0, 2.51], [6.03, 8.05, 3.44], [4.31, 2.03, 1.73], [4.87, 0.42, 7.67], [7.26, 1.99, 6.65], [8.46, 6.71, 9.94], [2.96, 1.72, 6.35], [5.38, 7.64, 6.07], [1.65, 4.18, 6.4], [2.29, 5.65, 3.15], [1.45, 2.32, 1.38], [4.66, 4.82, 2.15], [6.17, 2.81, 4.08], [3.86, 9.7, 10.06], [8.73, 1.97, 0.86], [5.24, 7.81, 8.73], [0.46, 0.45, 9.78], [2.51, 4.61, 0.91], [1.2, 9.57, 5.31], [9.92, 0.04, 2.55], [2.54, 6.97, 5.28], [2.89, 3.03, 3.84], [9.83, 8.51, 8.64]], "Si": [[8.15, 3.55, 0.45], [7.04, 1.21, 4.22], [2.77, 0.03, 5.89], [7.67, 7.71, 0.87], [0.15, 1.22, 1.2], [1.55, 8.07, 6.23], [9.32, 6.89, 8.17], [2.03, 3.16, 9.95], [0.15, 0.47, 4.29], [4.41, 4.67, 8.53], [4.47, 1.19, 0.24], [6.39, 0.57, 6.82], [5.85, 2.49, 2.38], [6.19, 4.43, 4.63], [5.37, 8.84, 4.82], [3.93, 1.9, 7.77], [4.09, 9.12, 8.4], [9.51, 5.43, 0.2], [8.94, 9.61, 7.79], [2.0, 2.82, 5.35], [7.54, 3.56, 7.24], [6.44, 7.8, 7.48], [2.73, 1.93, 2.47], [7.37, 6.97, 3.61], [7.42, 0.85, 0.97], [2.76, 9.11, 1.16], [3.58, 4.6, 3.5], [9.15, 1.93, 6.07], [0.37, 4.03, 7.65], [4.12, 6.42, 5.78]]}}, "density": {"method": "It's an input.", "g_per_cm3": 2.85}, "pressure": {"method": "The static pressure at that density, in r²SCAN+rVV10 by our DFT code.", "known_error": "It was within 1.5 GPa of VASP's in 19 films. It depends on the quench, and isn't a prediction of a deposited film's stress.", "gpa": -0.4}, "thermal_conductivity": {"method": "Calculated by the harmonic theory of Allen and Feldman, in r²SCAN+rVV10 without spin, by our plane-wave PAW DFT code. That relaxed the cell's atoms again at its volume, to 0.003 eV/Å, and found its force constants by perturbation theory, at 500 eV and the k-point (¼, ¼, ¼). They were interpolated to 4×4×4 wavevectors. The long-ranged forces of the Born charges are left out in this cell, where the filled and empty levels at that k-point, which may be a defect's, lie within 0.5 eV, and the levels there are smeared by 0.05 eV. A mode's diffusivity sums its couplings to the others by the heat flux, and we gave that sum's delta function a Gaussian's standard deviation of 2 meV, which is four spacings of the lower half of the modes. The modes have Bose–Einstein statistics, and the structure is frozen at every temperature. Anharmonicity, the long free paths of sound waves, any electrons' heat and a film's interfaces are left out.", "known_error": "It failed its check, and can read far too low. For 17 films of silicon nitride, silicon and carbon at room temperature, it gave a median 0.7 of the measured value, and 0.4 to 1.0 for eight in ten. It told them apart no better than one constant does. Hydrogenated silicon came out at a third of the measured value, and a bulk diamond-like carbon at under a tenth. Three carbon films read 0.8 to 1.5 at room temperature, and 0.4 to 0.9 at 100 K.", "cautions": ["Some of these results are doubtful; see the notes after them."], "at_300_k_w_per_m_k": 1.38, "along_x_y_and_z_at_300_k_w_per_m_k": [1.43, 1.18, 1.52], "by_temperature_w_per_m_k": {"100 K": 0.486, "150 K": 0.804, "200 K": 1.05, "250 K": 1.24, "300 K": 1.38, "400 K": 1.56, "500 K": 1.67, "600 K": 1.74}, "notes_on_the_results": {"cautions": ["In this cell, halving or doubling the Gaussian changes the value at 100 K by 20%."]}}, "run_times": ["r²SCAN+rVV10 relaxation, perturbation theory and Allen–Feldman sums in our DFT code (100 atoms): 425 s on 16 vCPUs (AMD EPYC)."]}